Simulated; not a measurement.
{"material": "amorphous Ge₁₀Sb₅Se₆₆Te₁₉", "family": "selector and phase-change alloys", "design": {"base": "Se", "second": "Te", "second_percent": 19, "third": "Sb", "third_percent": 5, "fourth": "Ge", "fourth_percent": 10}, "nominal_atomic_percent": {"Ge": 10.0, "Sb": 5.0, "Se": 66.0, "Te": 19.0}, "method": "One cell of this glass, which learned potentials quenched from the melt and DFT then relaxed. One cell's values scatter about the glass's. The melts were cooled under a load, which was chosen to bring six trial glasses near their measured densities. So fast a quench leaves more disorder than a real glass has, and the composition may really crystallise or unmix. VASP then calculated the cells in r²SCAN+rVV10 at one k-point, without spin. A cell counts as relaxed if no force is over 0.15 eV/Å. A learned potential proposes how the ions follow a strain or a field, and directions in which it slides are pinned. That can leave one cell's modulus a fifth too high. The moduli are Voigt's averages, an upper bound. Neighbours are counted within 0.4 Å of the sum of their covalent radii but not across four-membered rings, and their means are over the atoms. The mean bond length averages each kind of bond's median. The formation energy is from the elements' crystals and molecules, whose runs had their own cutoff and k-meshes, with no correction. The electrons' responses are plain r²SCAN's. The spectrum is of independent electrons on a finer mesh, with the empty bands raised by HSE06's shift. Tauc's line is fitted where α is 100,000 to 400,000 per cm. The index is at 1550 nm, from that spectrum alone. The index leaves out the defects' absorption, below the Tauc gap or under 0.25 eV in r²SCAN. A nearly gapless cell's index can be a fifth from the others'.", "check_against_measurements": {"summary": "Against measurements on chalcogenide films and glasses, this method's mean error, and its root-mean-square error in a change, were: density 3% low and 4% (32 cases, and 1 with no value); Young's modulus 14% low and 20% (32 cases); index 7% high and 11% (18 cases); dielectric constant κ 4% high and 24% (8 cases, and 2 with no value); Tauc gap 22% low and 29% (27 cases). Over amorphous materials of all sorts, they were 1% high and 2% for 50 bond lengths, and 1% high and 13% for 53 coordination numbers. Between like materials the Tauc gap did no better than predicting no change. There were too few cases to judge dielectric constant κ. No formation energy or thermal conductivity was compared.", "properties": {"density": {"bar": "met", "least_change_taken_as_resolved": "10%"}, "Young's modulus": {"bar": "missed, with an error in a change of 20%, against a bar of 13% and 44% for predicting no change", "least_change_taken_as_resolved": "22%"}, "refractive index": {"bar": "missed, with an error in a change of 11%, against a bar of 3.5% and 22% for predicting no change", "least_change_taken_as_resolved": "13%"}, "mean bond length": {"bar": "missed, with an error in a change of 2.7% among films, against a bar of 2% and 22% for predicting no change", "least_change_taken_as_resolved": "4%"}, "mean coordination number": {"bar": "missed, with an error in a change of 13% (15% among films), against a bar of 10% and 69% for predicting no change", "least_change_taken_as_resolved": "17%"}}, "failed": {"Tauc gap, between like materials": "an error in a change of 29%, against a bar of 9% and 24% for predicting no change"}}, "atoms_in_the_cell": {"Ge": 10, "Sb": 6, "Se": 67, "Te": 19}, "density_g_per_cm3": 4.68, "youngs_modulus_gpa": 14.225, "mean_coordination": 2.353, "mean_bond_length_angstrom": 2.494, "formation_energy_ev_per_atom": -0.036, "refractive_index": 3.208, "tauc_gap_ev": 1.056, "bulk_modulus_gpa": 13.179, "shear_modulus_gpa": 5.388, "hse06_gap_between_levels_at_gamma_ev": 0.341, "failures": ["It gave no response to a field. Its gap in r²SCAN is under 0.25 eV, which is too narrow for a finite field."], "structure_from_the_learned_potential": {"cubic_cell_side_angstrom": 14.733, "positions_angstrom": {"Ge": [[7.616, 11.032, 11.251], [4.542, 13.078, 11.344], [7.75, 4.931, 5.031], [1.059, 10.165, 1.678], [1.938, 7.577, 10.668], [2.175, 12.694, 14.139], [4.804, 3.474, 14.37], [3.738, 2.849, 6.944], [0.861, 9.347, 12.962], [12.043, 9.283, 6.689]], "Sb": [[1.569, 0.557, 4.921], [8.652, 1.953, 3.651], [13.684, 1.697, 9.35], [10.129, 9.543, 13.433], [3.333, 14.292, 8.207], [4.484, 7.544, 0.669]], "Se": [[13.095, 0.986, 11.868], [5.289, 10.821, 11.398], [6.637, 3.576, 3.463], [3.078, 11.008, 0.756], [13.485, 14.453, 3.912], [4.156, 1.013, 5.499], [5.088, 6.889, 3.142], [2.303, 13.078, 3.701], [7.583, 0.209, 5.269], [11.369, 7.244, 13.346], [9.197, 4.976, 11.506], [8.182, 8.822, 1.026], [13.578, 2.674, 6.378], [14.45, 8.261, 11.183], [10.065, 0.575, 14.236], [8.215, 8.762, 11.771], [14.261, 8.508, 6.55], [10.483, 7.491, 6.769], [11.206, 0.879, 8.836], [10.757, 6.259, 10.318], [8.504, 6.95, 3.978], [10.433, 12.143, 1.815], [1.922, 9.488, 3.787], [13.412, 4.141, 10.244], [2.803, 8.387, 8.627], [0.986, 13.866, 7.209], [4.846, 1.666, 1.188], [4.37, 2.715, 12.187], [3.064, 8.619, 12.502], [6.994, 4.473, 14.54], [8.389, 12.276, 13.16], [14.401, 2.393, 13.19], [11.537, 7.243, 0.971], [6.152, 9.861, 0.532], [3.25, 5.039, 0.466], [9.461, 10.07, 2.593], [1.004, 14.441, 0.497], [8.449, 11.648, 9.099], [11.529, 2.572, 2.373], [9.685, 1.378, 10.574], [6.708, 13.269, 1.56], [2.198, 4.347, 6.002], [6.137, 14.547, 10.4], [2.077, 2.177, 2.51], [8.463, 3.297, 10.034], [9.461, 3.438, 5.734], [5.916, 3.566, 7.635], [10.589, 3.634, 0.477], [5.156, 8.949, 4.318], [6.529, 6.684, 13.989], [2.776, 1.995, 8.957], [2.166, 5.214, 10.733], [6.325, 5.742, 6.795], [13.941, 5.535, 8.42], [11.725, 10.864, 4.923], [4.762, 11.118, 6.365], [11.744, 10.213, 8.849], [1.676, 1.293, 13.54], [9.874, 5.637, 1.461], [4.18, 13.847, 13.548], [1.903, 7.116, 3.55], [11.665, 10.733, 11.674], [2.44, 13.044, 10.284], [14.378, 2.681, 2.346], [0.062, 8.496, 0.313], [14.22, 11.797, 2.328], [0.506, 11.706, 12.722]], "Te": [[8.205, 12.844, 3.931], [14.295, 4.998, 1.394], [12.117, 4.811, 6.763], [7.42, 8.585, 5.582], [7.325, 0.798, 0.681], [5.143, 7.643, 9.26], [10.742, 13.102, 12.526], [10.257, 12.565, 6.081], [4.707, 5.151, 10.948], [0.523, 10.968, 6.638], [9.384, 8.072, 9.137], [12.548, 11.865, 0.322], [11.917, 0.133, 1.277], [4.748, 12.536, 4.304], [11.986, 0.612, 5.746], [13.534, 12.024, 8.576], [3.035, 4.331, 3.529], [6.31, 12.885, 8.332], [14.132, 6.504, 3.69]]}}, "structure_relaxed_by_dft": {"cubic_cell_side_angstrom": 14.82, "positions_angstrom": {"Ge": [[7.104, 10.928, 10.994], [4.31, 13.201, 11.211], [7.804, 4.926, 5.408], [1.026, 10.331, 1.782], [1.913, 7.284, 10.888], [2.276, 12.674, 14.225], [4.861, 3.543, 14.613], [3.668, 2.957, 6.972], [1.054, 9.159, 13.194], [12.292, 9.682, 6.816]], "Sb": [[1.709, 0.642, 4.793], [9.186, 2.044, 4.346], [13.774, 1.501, 9.39], [9.512, 9.761, 13.532], [3.173, 14.506, 8.195], [4.706, 7.627, 0.637]], "Se": [[13.41, 0.048, 11.556], [4.764, 10.855, 11.116], [6.999, 3.443, 3.769], [3.123, 11.043, 0.876], [13.323, 14.669, 3.984], [4.203, 1.118, 5.554], [5.543, 6.623, 2.905], [2.404, 13.177, 3.671], [7.835, 0.155, 5.593], [11.119, 7.644, 13.51], [9.542, 5.247, 11.634], [8.305, 8.849, 1.297], [13.465, 3.186, 5.464], [14.561, 7.991, 11.57], [9.928, 0.561, 14.482], [7.825, 8.749, 11.728], [14.434, 8.86, 7.134], [10.556, 8.084, 6.777], [11.206, 1.161, 8.867], [10.995, 6.527, 10.288], [8.573, 6.933, 4.349], [10.542, 11.984, 0.844], [1.436, 9.655, 4.004], [13.797, 3.779, 10.655], [2.627, 8.119, 8.77], [0.829, 14.289, 7.028], [4.562, 1.627, 1.239], [4.891, 2.755, 12.375], [3.194, 8.291, 12.636], [7.006, 4.493, 0.346], [7.97, 12.496, 12.619], [13.9, 1.607, 13.232], [11.539, 7.366, 1.004], [6.288, 9.962, 0.839], [3.262, 5.152, 0.329], [9.731, 10.349, 2.462], [0.994, 14.41, 0.408], [7.921, 11.364, 8.778], [11.992, 2.564, 2.292], [10.115, 1.658, 10.948], [7.218, 13.513, 1.821], [2.378, 4.537, 5.852], [5.848, 14.564, 10.093], [2.462, 2.246, 2.222], [8.66, 3.424, 10.461], [9.472, 3.607, 6.442], [5.792, 3.651, 7.881], [10.703, 3.627, 0.604], [5.018, 8.469, 4.274], [6.701, 6.529, 14.069], [2.681, 2.12, 8.96], [2.336, 4.948, 10.984], [6.06, 5.743, 6.898], [14.577, 4.96, 8.738], [12.128, 11.118, 4.892], [4.809, 10.857, 6.119], [11.691, 11.369, 8.537], [1.368, 1.269, 13.574], [10.085, 5.662, 1.664], [4.24, 13.809, 13.501], [1.811, 7.325, 3.682], [11.445, 10.9, 11.971], [2.107, 13.513, 10.359], [14.505, 2.75, 1.729], [0.277, 8.468, 0.501], [14.242, 12.042, 1.917], [0.791, 11.497, 12.703]], "Te": [[8.379, 12.889, 4.212], [14.368, 5.146, 1.068], [12.657, 4.958, 7.065], [7.295, 8.81, 5.486], [7.847, 0.998, 1.105], [5.046, 7.648, 9.26], [10.148, 13.1, 11.497], [10.6, 12.684, 6.222], [4.879, 5.132, 11.221], [0.591, 11.385, 6.914], [9.488, 8.277, 9.123], [12.826, 11.529, 14.504], [11.493, 0.017, 1.78], [4.814, 12.578, 4.225], [12.097, 0.965, 5.906], [14.098, 12.025, 9.237], [3.272, 4.516, 3.354], [5.826, 12.653, 8.007], [14.283, 6.292, 3.573]]}}, "run_times": ["melt and quench on a learned NEP in LAMMPS, and an anneal on PET-MAD-S 1.6, 6 runs (98 to 102 atoms): 767 to 1,001 s each on 4 vCPUs (AMD EPYC).", "r²SCAN+rVV10 relaxation in VASP, 6 runs (98 to 102 atoms): 813 to 3,786 s each on 16 vCPUs (AMD EPYC, Intel Xeon).", "r²SCAN response to a field in VASP, 2 runs (98 to 102 atoms): 1,034 to 3,024 s each on 16 vCPUs (AMD EPYC, Intel Xeon).", "r²SCAN+rVV10 force constants in VASP, 2 runs (98 to 102 atoms): 548 to 923 s each on 16 vCPUs (AMD EPYC).", "r²SCAN+rVV10 elastic constants in VASP, 6 runs (98 to 102 atoms): 1,072 to 2,216 s each on 16 vCPUs (AMD EPYC).", "HSE06 levels in VASP, 4 runs (98 to 102 atoms): 208 to 247 s each on 16 vCPUs (AMD EPYC).", "r²SCAN optical spectrum in VASP, 4 runs (98 to 102 atoms): 692 to 980 s each on 16 vCPUs (AMD EPYC).", "r²SCAN response to a field in VASP, with no result, 2 runs: 80 to 128 s each on 16 vCPUs (AMD EPYC, Intel Xeon)."]}